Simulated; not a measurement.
{"material": "amorphous SiO₂/largely crystalline HfO₂ with an oxide layer of 50% Pm and 50% Zr, at 3.6×10¹⁴ cations/cm²", "family": "thinner and thicker dipole layers between amorphous silica and largely crystalline hafnia", "design": {"dopant": "Pm", "codopant": "Zr", "share": 50, "cations": 4}, "added_cations_1e14_per_cm2": {"Pm": 1.81, "Zr": 1.81}, "method": "Learned potentials made this structure. NEP89 quenched the two films, and PET-MAD relaxed them, and then, with every mass set to 25 u, melted the middle of the stack at 5000 K, held it at 3200 K for 4.5 ps, cooled it to 1400 K in 9 ps and then to 100 K, and relaxed it. r²SCAN in our DFT code at 500 eV (PAW, Γ point, dipole correction) then relaxed it for up to 12 steps, towards 0.12 eV/Å. Atoms tagged 0 stayed where the potentials put them, and those tagged 2 moved as one body. The undoped stacks' and crystalline oxides' values were calculated beforehand in our DFT code, with the same PAW files. A threshold shift is the vacuum step of a blank, which is the same stack with a layer of HfO₂, less this stack's. The learned potential is poor for open 4f shells, so it melted La in place of Pm, and only the DFT relaxation tells the two apart. There Pm is trivalent, with its 4f electrons held in the core, so their levels are left out of the gap. The blank's layer has as many cations as this one. What HSE06 adds to the blank is taken from a blank with eight. No cell was tested for whether bonds still join the silica to the hafnia.", "check_against_measurements": "At this dose the method failed its check. With La, Al and Y, mean shifts from the blank were 0.165 V off, where predicting no shift gives 0.166, though the three came out in the measured order. From the stack with no layer, which wasn't the check's zero, they were 0.05 V off. The measured values were interpolated or scaled from other doses, and the other elements and quantities are unchecked at this one. No measured shift was compared for Pm. No measured shift was compared for Zr.", "limits": "There is no silicon channel, gate metal or fixed charge, and the layer was put at the interface by hand. The potentials have no explicit long-range electrostatics. PET-MAD's energies favour large dipoles more than r²SCAN's do, so it probably exaggerates differences between layers. The slab's free faces can set its gap. The melt's height is fixed by an assumed volume for each oxide, which the added thickness mostly repeats.", "note": "This is one small glass. Its step scatters from glass to glass by 0.6 to 1.2 V, depending on the layer, so only the mean of many is a prediction. A state's shares are as our DFT code divides it among the atoms, and another division would give other shares.", "caution": "Some of these results are doubtful; see the notes after them.", "zero_of_the_shifts": "The blank only adds HfO₂ to HfO₂, which should shift nothing, yet its vacuum step lies 0.21 ± 0.05 V from that of the stack with no layer, for an unknown cause. So the zero of these shifts is unsure by about that much, and those from the blank were mostly more negative than the measured ones.", "threshold_shift_of_all_cells_V": {"mean": -0.258, "standard_error": 0.069, "cells": 127, "mean_from_the_stack_with_no_layer": -0.045}, "r2SCAN": {"vacuum_step_hafnia_less_silica_eV": 0.051, "slab_gap_eV": 4.248, "highest_filled_state_shares": {"Si": 0.0, "O": 0.95, "Hf": 0.05, "Pm": 0.0, "Zr": 0.0}, "lowest_empty_state_shares": {"Si": 0.01, "O": 0.42, "Hf": 0.34, "Pm": 0.09, "Zr": 0.14}, "threshold_shift_V": -0.55, "largest_force_left_eV_per_angstrom": 0.061, "dopants": {"Pm": {"effective_coordination_number": 6.03, "oxygen_bond_angstrom": 2.419, "share_of_its_oxygens_on_Si": 0.5, "share_of_its_oxygens_on_Hf": 0.57}, "Zr": {"effective_coordination_number": 5.08, "oxygen_bond_angstrom": 2.068, "share_of_its_oxygens_on_Si": 0.5, "share_of_its_oxygens_on_Hf": 0.5}}, "Si_O_Si_bridges": 41, "oxygens_on_one_Si": 14, "O_O_bonds": 0}, "structure_from_the_learned_potentials": {"cell_angstrom": [10.5, 10.5, 29.0], "elements": "Si O O Si Si Si Si O O Si Si O Si O O O O O O Si O O Si O O O O Si O Si O Si O O O O O O Si O O O Si O Si O Si Si O Si O Si Si O O Si O O O O O O O Si O Si O O O O O O O O O O Hf O O O O O O Hf Hf O Hf Hf Hf Hf O Hf O O Hf Hf Hf O O O O O O Hf Hf O O O O O O O Hf O O Hf O O O O O Hf O Hf O O O O O O O Hf O Hf O Hf Hf O O O Hf O Hf Hf O O Pm O O O O Zr O Zr Pm", "tags": "11100111110010101000110110011010100010101011100001110010100110110111010111121121121111111211121121112122112111212211122121112212122112112111221111111111111", "positions_angstrom": [[2.266, 1.622, 12.853], [5.114, 4.914, 10.368], [2.217, 9.195, 11.449], [3.596, 3.694, 6.692], [5.059, 10.08, 8.511], [7.574, 6.24, 13.179], [2.218, 5.256, 12.62], [9.734, 8.223, 10.44], [9.873, 0.014, 12.436], [1.751, 8.182, 12.608], [6.963, 6.134, 8.279], [6.933, 4.547, 8.569], [9.543, 9.07, 11.836], [4.485, 0.013, 5.301], [3.717, 4.696, 12.519], [4.47, 0.942, 7.815], [3.393, 0.497, 12.573], [0.477, 1.61, 7.958], [4.698, 9.013, 7.364], [1.615, 8.083, 7.15], [1.65, 5.128, 14.122], [9.896, 5.898, 9.476], [4.222, 6.594, 6.644], [9.923, 2.915, 10.507], [6.11, 5.807, 12.658], [10.227, 4.294, 7.301], [6.672, 10.283, 8.678], [3.768, 9.78, 11.468], [8.504, 1.798, 16.408], [5.058, 1.201, 6.298], [8.124, 5.225, 14.314], [3.952, 9.093, 5.9], [7.939, 8.951, 11.911], [4.401, 7.62, 5.364], [2.312, 8.982, 5.941], [0.42, 6.954, 7.078], [4.756, 8.748, 12.193], [8.428, 6.353, 7.576], [5.459, 3.902, 9.142], [5.656, 6.439, 7.387], [2.259, 6.76, 12.09], [4.059, 3.789, 8.239], [6.278, 1.981, 11.297], [5.674, 2.451, 9.861], [8.93, 1.768, 10.01], [4.502, 2.638, 5.847], [7.608, 0.792, 7.779], [0.862, 3.185, 7.776], [8.03, 2.126, 8.65], [8.856, 6.831, 10.357], [2.256, 8.333, 14.164], [0.964, 3.324, 10.684], [9.959, 5.845, 7.817], [2.048, 3.235, 6.675], [0.104, 8.15, 12.831], [10.395, 0.1, 8.212], [7.336, 6.926, 9.682], [1.39, 3.783, 9.202], [3.802, 5.15, 6.043], [4.237, 9.947, 9.908], [5.716, 0.651, 11.965], [8.996, 0.065, 7.35], [1.016, 1.375, 13.839], [5.206, 4.696, 11.963], [0.916, 9.347, 7.951], [8.038, 3.88, 18.835], [7.862, 1.738, 11.209], [7.328, 7.668, 14.001], [6.688, 1.162, 6.463], [1.114, 4.537, 11.701], [2.917, 7.122, 7.559], [8.596, 6.279, 11.896], [3.409, 7.682, 20.065], [1.386, 3.704, 19.119], [0.665, 8.771, 18.985], [6.723, 0.27, 23.699], [8.18, 3.649, 15.596], [9.952, 10.132, 15.746], [8.653, 6.046, 22.059], [8.984, 2.59, 19.036], [6.424, 3.794, 19.015], [9.917, 4.006, 21.317], [0.944, 1.85, 16.622], [9.808, 0.733, 17.408], [8.838, 6.547, 18.154], [5.011, 7.023, 15.474], [2.555, 1.335, 17.786], [5.154, 6.886, 19.051], [0.111, 2.424, 20.306], [5.25, 5.846, 22.568], [8.46, 5.182, 19.673], [5.622, 2.24, 20.605], [9.019, 7.646, 19.869], [3.563, 9.438, 22.527], [6.843, 10.162, 18.806], [10.3, 5.931, 20.751], [7.589, 7.624, 21.352], [0.8, 0.997, 19.01], [6.166, 3.365, 15.923], [4.309, 1.524, 16.736], [6.635, 4.848, 23.542], [3.865, 5.193, 18.707], [0.355, 7.547, 21.823], [5.483, 9.889, 22.508], [2.516, 8.72, 18.467], [6.359, 8.471, 19.808], [7.397, 2.713, 21.609], [6.038, 6.197, 20.766], [3.176, 10.496, 19.415], [2.128, 7.141, 16.901], [1.975, 2.509, 21.443], [5.162, 9.654, 14.82], [2.727, 0.581, 21.271], [6.048, 7.917, 22.679], [6.004, 1.466, 18.695], [6.792, 7.776, 16.043], [3.848, 2.561, 19.341], [6.368, 0.302, 20.891], [4.609, 4.133, 21.545], [4.452, 8.272, 17.7], [3.496, 6.578, 23.07], [2.909, 4.084, 20.527], [0.524, 4.784, 16.277], [9.475, 0.844, 14.237], [8.532, 9.304, 21.97], [9.876, 0.838, 21.414], [7.462, 0.556, 14.011], [8.888, 2.433, 23.648], [9.761, 2.932, 14.512], [1.824, 5.672, 21.036], [4.443, 1.324, 22.095], [4.948, 3.229, 17.601], [2.921, 3.621, 16.75], [8.165, 0.962, 22.529], [8.854, 7.292, 16.32], [10.161, 9.376, 20.622], [8.289, 4.089, 22.744], [6.957, 9.467, 16.973], [8.817, 10.282, 18.977], [6.742, 6.63, 17.765], [2.446, 7.705, 21.826], [1.442, 9.636, 21.575], [1.312, 3.219, 15.125], [1.864, 5.166, 17.709], [2.538, 9.996, 16.878], [1.857, 2.138, 11.36], [0.365, 6.989, 15.192], [5.878, 3.216, 12.337], [3.017, 2.63, 13.934], [8.422, 4.536, 17.348], [0.238, 6.058, 18.675], [3.745, 8.466, 15.644], [9.762, 0.364, 9.733], [6.445, 9.474, 13.035], [5.16, 1.579, 14.557]]}, "structure_after_r2SCAN": {"cell_angstrom": [10.5, 10.5, 29.0], "elements": "Si O O Si Si Si Si O O Si Si O Si O O O O O O Si O O Si O O O O Si O Si O Si O O O O O O Si O O O Si O Si O Si Si O Si O Si Si O O Si O O O O O O O Si O Si O O O O O O O O O O Hf O O O O O O Hf Hf O Hf Hf Hf Hf O Hf O O Hf Hf Hf O O O O O O Hf Hf O O O O O O O Hf O O Hf O O O O O Hf O Hf O O O O O O O Hf O Hf O Hf Hf O O O Hf O Hf Hf O O Pm O O O O Zr O Zr Pm", "tags": "11100111110010101000110110011010100010101011100001110010100110110111010111121121121111111211121121112122112111212211122121112212122112112111221111111111111", "positions_angstrom": [[2.213, 1.622, 12.808], [5.086, 4.92, 10.345], [2.168, 9.219, 11.421], [3.596, 3.694, 6.692], [5.059, 10.08, 8.511], [7.563, 6.274, 13.125], [2.178, 5.302, 12.587], [9.711, 8.251, 10.412], [9.813, 0.046, 12.39], [1.671, 8.196, 12.56], [6.963, 6.134, 8.279], [6.933, 4.547, 8.569], [9.48, 9.099, 11.806], [4.485, 0.013, 5.301], [3.697, 4.794, 12.517], [4.47, 0.942, 7.815], [3.347, 0.499, 12.558], [0.477, 1.61, 7.958], [4.698, 9.013, 7.364], [1.615, 8.083, 7.15], [1.601, 5.204, 14.084], [9.902, 5.907, 9.471], [4.222, 6.594, 6.644], [9.897, 2.926, 10.491], [6.111, 5.837, 12.586], [10.227, 4.294, 7.301], [6.672, 10.283, 8.678], [3.727, 9.787, 11.447], [8.483, 1.78, 16.262], [5.058, 1.201, 6.298], [8.065, 5.271, 14.283], [3.952, 9.093, 5.9], [7.876, 9.004, 11.834], [4.401, 7.62, 5.364], [2.312, 8.982, 5.941], [0.42, 6.954, 7.078], [4.717, 8.749, 12.158], [8.428, 6.353, 7.576], [5.456, 3.91, 9.133], [5.656, 6.439, 7.387], [2.14, 6.78, 11.986], [4.059, 3.789, 8.239], [6.243, 2.001, 11.282], [5.666, 2.46, 9.838], [8.91, 1.768, 10.017], [4.502, 2.638, 5.847], [7.608, 0.792, 7.779], [0.862, 3.185, 7.776], [8.03, 2.126, 8.65], [8.858, 6.849, 10.336], [2.187, 8.307, 14.111], [0.944, 3.306, 10.669], [9.959, 5.845, 7.817], [2.048, 3.235, 6.675], [0.028, 8.179, 12.816], [10.395, 0.1, 8.212], [7.332, 6.931, 9.672], [1.39, 3.783, 9.202], [3.802, 5.15, 6.043], [4.207, 9.94, 9.884], [5.645, 0.669, 11.905], [8.996, 0.065, 7.35], [0.963, 1.389, 13.792], [5.174, 4.728, 11.943], [0.916, 9.347, 7.951], [7.907, 3.854, 18.722], [7.83, 1.769, 11.21], [7.323, 7.711, 13.914], [6.688, 1.162, 6.463], [1.107, 4.49, 11.71], [2.917, 7.122, 7.559], [8.607, 6.293, 11.868], [3.27, 7.666, 19.947], [1.253, 3.686, 19.008], [0.505, 8.811, 18.829], [6.584, 0.235, 23.582], [8.093, 3.635, 15.489], [9.88, 10.115, 15.65], [8.514, 6.012, 21.942], [8.85, 2.565, 18.928], [6.294, 3.771, 18.882], [9.778, 3.971, 21.2], [0.848, 1.857, 16.522], [9.728, 0.692, 17.319], [8.769, 6.505, 18.054], [5.0, 7.13, 15.32], [2.455, 1.321, 17.681], [5.032, 6.871, 18.939], [-0.027, 2.395, 20.199], [5.112, 5.812, 22.451], [8.331, 5.151, 19.565], [5.486, 2.21, 20.482], [8.892, 7.61, 19.762], [3.425, 9.403, 22.41], [6.698, 10.136, 18.681], [10.164, 5.895, 20.658], [7.451, 7.59, 21.235], [0.686, 0.993, 18.898], [6.082, 3.316, 15.788], [4.17, 1.549, 16.569], [6.497, 4.813, 23.425], [3.731, 5.199, 18.6], [0.217, 7.513, 21.706], [5.344, 9.854, 22.391], [2.371, 8.692, 18.349], [6.225, 8.451, 19.692], [7.258, 2.678, 21.492], [5.893, 6.166, 20.644], [3.051, 10.475, 19.307], [1.987, 7.142, 16.819], [1.836, 2.475, 21.326], [5.006, 9.826, 14.688], [2.589, 0.547, 21.154], [5.91, 7.882, 22.562], [5.869, 1.436, 18.563], [6.805, 7.722, 15.959], [3.723, 2.555, 19.194], [6.23, 0.267, 20.774], [4.47, 4.099, 21.428], [4.316, 8.252, 17.595], [3.358, 6.543, 22.953], [2.77, 4.048, 20.42], [0.405, 4.817, 16.185], [9.4, 0.887, 14.192], [8.393, 9.269, 21.853], [9.737, 0.803, 21.297], [7.37, 0.63, 13.926], [8.749, 2.399, 23.531], [9.692, 2.975, 14.396], [1.685, 5.638, 20.919], [4.305, 1.289, 21.978], [4.833, 3.215, 17.456], [2.801, 3.649, 16.628], [8.027, 0.928, 22.412], [8.86, 7.278, 16.241], [10.023, 9.343, 20.516], [8.151, 4.054, 22.626], [6.828, 9.432, 16.837], [8.659, 10.265, 18.854], [6.662, 6.618, 17.671], [2.308, 7.67, 21.709], [1.303, 9.602, 21.458], [1.239, 3.251, 15.057], [1.747, 5.167, 17.628], [2.439, 9.992, 16.779], [1.822, 2.092, 11.297], [0.364, 6.988, 15.139], [5.81, 3.228, 12.325], [2.964, 2.67, 13.841], [8.312, 4.506, 17.239], [0.146, 6.054, 18.612], [3.717, 8.559, 15.542], [9.753, 0.372, 9.729], [6.394, 9.514, 12.999], [5.057, 1.62, 14.441]]}, "notes_on_the_results": {"known_limit": "Where our DFT code holds a lanthanide's 4f shell in the core, it uses pslibrary's PAW files with an added f projector. That projector was set by agreement with VASP, so a repeat in VASP isn't wholly independent. "}, "run_times": ["melt and quench of 2 cells with the learned potential PET-MAD, 64 runs (155 atoms): 2,363 to 4,359 s each on 4 vCPUs (AMD EPYC, Intel Xeon).", "r²SCAN relaxation in our DFT code, 127 runs (155 atoms): 109 to 729 s each on 16 vCPUs (AMD EPYC, Intel Xeon).", "HSE06 single point in our DFT code, 4 runs (155 atoms): 402 to 594 s each on 16 vCPUs (AMD EPYC)."]}